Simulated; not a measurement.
{"formula": "KHoSiS4", "space_group": "P2_1", "property": "refractive index and optical absorption", "method": {"name": "r²SCAN by independent particles, moved to HSE06's gap, without excitons, local fields, phonons or spin–orbit coupling", "program": "our DFT code", "known_error": "We have no test with 4f electrons held in the core, and in our tests on 54 other crystals with direct gaps over 1.2 eV, it missed the refractive index measured below the gap by 3% on average."}, "notes": ["The 4f electrons of Ho are held in the core, so every transition from or to them is missing, and the real crystal can absorb light below these onsets.", "The onsets share the error of HSE06's gap. In our tests on six semiconductors with 4f electrons in the core, HSE06's gap was narrower than the measured one, mostly an edge of absorption, by 0.35 eV on average and by up to 0.6.", "Coordinates of k are in the reciprocal axes of the conventional cell.", "The remaining notes are on the crystal's structure and ground state.", "Ho is calculated as trivalent, with its 4f electrons held in the core, so their moment and levels are left out. Its PAW file is pslibrary's, regenerated with an added f projector that was set by agreement with VASP.", "The gap in r²SCAN is usually too narrow, but the 4f levels that are left out, above all Pr's and Tb's, can really lie inside a wide gap, and make the real one narrower still."], "structure": {"cell": {"a": 6.375, "b": 6.6, "c": 8.584, "beta": 107.44}, "sites": [["K", "2a", 0.2323, 0, 0.4353], ["Ho", "2a", 0.2706, 0.0216, 0.9502], ["Si", "2a", 0.2779, 0.484, 0.1739], ["S", "2a", 0.0772, 0.4282, 0.9318], ["S", "2a", 0.08, 0.4851, 0.3298], ["S", "2a", 0.4761, 0.7492, 0.2], ["S", "2a", 0.48, 0.752, 0.78]], "relaxed_in": "r²SCAN", "starting_structure": "a guess, made by putting other elements into another crystal's structure, and relaxing or resizing it with learned potentials"}, "values": {"refractive_index_at_long_wavelengths": 2.13, "electronic_permittivity": 4.52, "refractive_index_at_589_nm": 2.2, "refractive_index_at_589_nm_by_polarisation": {"nearly perpendicular to the ab plane": 2.15, "along b": 2.2, "at 4° from a": 2.25}, "birefringence_at_long_wavelengths": 0.085, "birefringence_at_589_nm": 0.101, "abbe_number": 21, "onset_of_direct_absorption_at_1_per_μm_eV": 4.16, "onset_above_band_gap_eV": 0.26, "onset_of_direct_absorption_at_10_per_μm_eV": 4.59, "direct_absorption_at_589_nm_per_μm": 0, "efficiency_of_an_ideal_solar_cell_0.5_μm_thick_by_direct_absorption_percent": 0.0}, "ground_state": {"method": "r²SCAN", "program": "our DFT code", "energy_above_hull_meV_per_atom": 0, "magnetic_order_without_4f_moments": "none"}, "notes_on_the_results": {"notes": ["Every transition is moved up by 0.64 eV, which makes the least direct gap 3.95 eV, as in HSE06. The band gap in HSE06 is 3.90 eV, and without phonons nothing is absorbed between the two.", "The transition across r²SCAN's least direct gap, at the zone-boundary point k = (0.5, 0, −0.5), is forbidden or nearly so: its Kane energy 2|p|²/m is under 0.01 eV. The first transition at that point whose mean Kane energy is 1 eV or more lies 1.02 eV higher.", "The polarisations' onsets lie close together: their spread, from where one reaches 1 per μm to where all do, is 0.05 eV.", "Up to 11 eV, the mean ε₂, smoothed by 0.1 eV, has peaks of 6.8 at 6.3 eV and 8.1 at 7.9 eV."]}, "run_times": {"this_property": ["Our DFT code, HSE06 single point with band energies (14 atoms, 18 k-points, bands at 8 k-points): 4.4 min on 16 vCPUs (Intel Xeon).", "Our DFT code, r²SCAN single point with independent-particle optics (14 atoms, 54 k-points, 122 bands, k·p interpolation between the k-points): 91 s on 4 vCPUs (Intel Xeon).", "Our DFT code, r²SCAN single point with independent-particle optics (14 atoms, 54 k-points, 1 k-point for the optics, 39 empty bands): 37 s on 4 vCPUs (Intel Xeon).", "Together these used 79 vCPU-minutes."]}}